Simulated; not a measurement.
{"formula": "YPtSn3", "space_group": "I4mm", "property": "orbital make-up of the electronic states", "method": {"name": "r²SCAN, with Löwdin's projections of the states", "program": "our DFT code", "known_error": "In our tests on 61 crystals, our DFT code and VASP agreed within 0.05 eV on a centre and 1 point on a share nine times in ten, but another choice of orbitals often changes a share by 10 to 60% of itself, and typically moves a centre by 0.1 eV, or by 0.3 for an early metal's d and 0.7 for a metal's p."}, "notes": ["Our DFT code projects the states on free atoms' orbitals, made orthogonal by Löwdin's method, and our own script averages over energy, so counts and shares are approximate.", "A shell's centre is the mean energy of the middle 80% of its filled states, over all its element's atoms, and its marks are the means around their 10% and 90% points. Its count includes its share of the bonds, so a formally empty shell has one too.", "Energies are from the Fermi level, and states are counted down to −12 eV, or −17 for Y 4d, Sn 5s and Sn 5p. A shell may have gaps between its marks, so its centre is a mean and needn't be a level. Weight in a distant band can pull a mark far out, and the centre too.", "Densities of states are of both spins, and are converged to about 5%, except beside narrow peaks and in dips. Those at the Fermi level are averaged over about 0.1 eV, so beside a steep edge they take in its tail.", "The rest of the states lies in shells that aren't named, such as most elements' outer s, or in no orbital, as between the atoms. Most metals' empty p shells aren't projected on, so their neighbours' counts and shares take in part of that weight.", "The d shell of Y is wide enough to take in part of the neighbours' states, so its weight in the filled states and at the Fermi level can be too high.", "These states are calculated without spin–orbit coupling, which would split Pt 5d and Sn 5p.", "The remaining notes are on the crystal's structure and ground state.", "r²SCAN puts grey tin, the reference for Sn, about 0.1 eV per atom too far below white tin, the metal (against the real difference in Mehl et al., arXiv:2010.07168). So a metal's formation energy can be about 0.1 eV too high for each Sn atom, as our fit to measured intermetallics also finds, with a wide scatter. That changes its energy above the hull only where elemental Sn is a competing phase."], "caution": "The crystal's structure or ground state is in some doubt; see the notes after the results.", "values": {"filled_shells": {"Y 4d": {"electrons_per_atom": 2.0, "centre_eV": -2.67, "lower_mark_eV": -7.5, "upper_mark_eV": -0.5}, "Pt 5d": {"electrons_per_atom": 9.0, "centre_eV": -4.31, "lower_mark_eV": -5.8, "upper_mark_eV": -2.5}, "Sn 5s": {"electrons_per_atom": 1.5, "centre_eV": -7.79, "lower_mark_eV": -10.7, "upper_mark_eV": -2.3}, "Sn 5p": {"electrons_per_atom": 2.7, "centre_eV": -3.74, "lower_mark_eV": -8.0, "upper_mark_eV": -1.0}}, "states_at_the_fermi_level_per_eV_per_atom": 0.25, "mean_states_per_eV_per_atom_in_ranges_from_the_fermi_level": {"−1.5 to 0 eV": 0.36, "−0.3 to 0 eV": 0.32, "0 to 0.3 eV": 0.26, "0 to 1.5 eV": 0.73}, "shares_at_the_fermi_level_percent": {"Sn 5p": 41, "Y 4d": 27, "Sn 5s": 14, "Pt 5d": 11, "the rest": 7}, "states_at_the_fermi_level_per_eV_per_atom_of_its_element": {"Y 4d": 0.33, "Pt 5d": 0.14, "Sn 5s": 0.057, "Sn 5p": 0.17}}, "structure": {"cell": {"a": 4.868, "c": 10.713}, "sites": [["Y", "2a", 0, 0, 0], ["Pt", "2a", 0, 0, 0.3096], ["Sn", "2a", 0, 0, 0.5496], ["Sn", "4b", 0, 0.5, 0.2174]], "relaxed_in": "r²SCAN", "starting_structure": "a guess, made by putting other elements into a known structure and scaling its cell"}, "ground_state": {"method": "r²SCAN", "program": "our DFT code", "energy_above_hull_meV_per_atom": 268, "magnetic_order": "none"}, "notes_on_the_results": {"notes": ["Within 1.5 eV of the Fermi level the density of states, per eV and atom and averaged over about 0.1 eV, is highest (1.24) at +1.30 eV. Within 1.5 eV of the Fermi level it is lowest (0.25) at the Fermi level.", "The remaining notes are on the crystal's structure and ground state.", "The crystal's relaxation moved far from the starting structure."]}, "run_times": {"this_property": ["Our DFT code, r²SCAN single point with density of states (5 atoms, 8×8×8 k-mesh, 15×15×15 k-mesh for the density of states): 51 s on 4 vCPUs (AMD EPYC)."]}}